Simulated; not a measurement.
{"formula": "CuInS2", "space_group": "I-42d", "property": "the gap, split-off energies, and Rashba and valley splittings of an insulator", "method": {"name": "a study of the band edges with spin–orbit coupling, starting from the crystal as relaxed in r²SCAN", "program": "dft", "settings": {"functional": "r2SCAN"}, "run_in": "r²SCAN with spin–orbit coupling", "as_run": ["The DFT code calculated the crystal again in r²SCAN with spin–orbit coupling, self-consistently and with no atom moved."], "in_general": "The DFT code finds the band edges self-consistently with spin–orbit coupling, on the ground state's structure. A Rashba or other linear coefficient is half the slope at which the spins' branches part, from where time reversal joins them. In r²SCAN, split-off energies lie typically 5% under the measurements in Carrier and Wei (arXiv:cond-mat/0403409). One giant Rashba splitting matches Sakano's photoemission (arXiv:1205.3005). The gaps are too narrow. The DFT code gives the levels and spins. Our own scripts take their differences and slopes, and take the crystal field out of a split-off energy by Hopfield's model."}, "notes": ["The DFT code calculated the crystal again in r²SCAN with spin–orbit coupling, self-consistently and with no atom moved."], "structure": {"cell": {"a": 5.521, "c": 11.132}, "sites": [["Cu", "4a", 0, 0, 0], ["In", "4b", 0, 0, 0.5], ["S", "8d", 0.2217, 0.25, 0.125]], "relaxed_in": "r²SCAN", "starting_structure": "a measured one from the Crystallography Open Database"}, "values": {"band_gap_with_spin–orbit_coupling_in_r²SCAN_in_eV": 0.33, "split-off_energy_of_the_valence_edge_in_r²SCAN_in_eV": 0.056, "spin_splitting_at_the_valence_edge_in_r²SCAN_in_meV": 0, "linear_coefficient_of_the_valence_edge's_spin_splitting_in_r²SCAN_in_eV_Å": 0.04, "share_of_Rashba's_pattern_in_the_valence_edge's_spins_in_r²SCAN_in_%": 0, "share_of_the_valence_edge's_spins_on_one_axis_in_r²SCAN_in_%": null, "overall_share_of_the_valence_edge's_spins_on_one_axis_in_r²SCAN_in_%": null, "split-off_energy_of_the_conduction_edge_in_r²SCAN_in_eV": null, "spin_splitting_at_the_conduction_edge_in_r²SCAN_in_meV": 0, "linear_coefficient_of_the_conduction_edge's_spin_splitting_in_r²SCAN_in_eV_Å": 0.1, "share_of_Rashba's_pattern_in_the_conduction_edge's_spins_in_r²SCAN_in_%": 0, "share_of_the_conduction_edge's_spins_on_one_axis_in_r²SCAN_in_%": 50, "overall_share_of_the_conduction_edge's_spins_on_one_axis_in_r²SCAN_in_%": 50, "valley_splitting_of_the_valence_edge_in_r²SCAN_in_meV": 0}, "notes_on_the_results": {"notes": ["Band gap with the coupling: 0.33 eV, direct, at Γ, against 0.36 eV without it.", "Without the coupling, the valence edge at Γ has three levels within 20 meV. With it, the second pair of levels there lies 52 meV lower than the first, and the third 64 meV lower. That fits one threefold level which the crystal field has split, with a split-off energy of 56 meV, though the levels' orbitals weren't examined. The coupling has the reverse of its sign in p orbitals, so papers often give this energy a minus sign.", "Without the coupling, the conduction edge isn't a threefold level that lies clear of the other bands, so it gets no split-off energy.", "Spins at the valence edge: the band's two branches lie within 1 meV of each other. Near Γ they have no splitting that is linear in k, or one with a coefficient under 0.05 eV Å.", "Spins at the conduction edge: the band's two branches lie within 1 meV of each other. Near Γ they part by 2αk, with a linear coefficient α of 0.10 eV Å across [0 0 1] and next to nothing along it. The spins turn the opposite way to k as k goes round the point, in Dresselhaus's pattern. Their component along any one axis makes up at most 50% of their squared length, with each direction of k weighted by its splitting squared. By the same measure, Rashba's pattern makes up 0%."]}, "run_times": {"this_calculation": ["r²SCAN+SOC single point with band energies (8 atoms, 5×5×5 k-mesh, with a search for the band edges over many further k-points): 52 s on 16 vCPUs (Intel Xeon)."]}}